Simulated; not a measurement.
{"formula": "CaNpO2(SeO3)2", "space_group": "P-1", "property": "band gap", "method": {"name": "HSE06, without phonons or spin–orbit coupling", "program": "dft", "known_error": "We have no test on such magnets, and in our tests on four magnetic dioxides of actinides HSE06 missed the measured gap by 0.3 eV on average."}, "notes": ["Spin–orbit coupling, which is left out, splits a partly filled f shell, and may change this gap markedly.", "Coordinates of k are in the reciprocal axes of the conventional cell.", "The remaining notes are on the crystal's structure and ground state.", "A partly filled 5f shell has several states in r²SCAN, and a calculation can end in one that is up to 0.1 eV per atom above the lowest, with another gap and another ranking of the magnetic orders.", "The ground state's moments on neptunium are the spins alone, without the orbital moments that spin–orbit coupling brings. The real moments on neptunium, and their order, may be quite different, or they may vanish.", "r²SCAN puts the filled 5f levels of neptunium too high and the empty ones too low, so the real gap may be much wider than r²SCAN's, as it was by 1.5 to 2 eV in our tests of three dioxides.", "r²SCAN can choose the wrong magnetic order, or give one to a crystal that really has none."], "caution": "The crystal's structure or ground state is in some doubt; see the notes after the results.", "values": {"band_gap_eV": 3.1, "gap_type": "indirect", "valence_top_at": "zone-boundary point k = (0, 0.5, −0.5)", "conduction_bottom_at": "zone-boundary point k = (0.5, 0, −0.5)", "least_direct_gap_eV": 3.14, "least_direct_gap_at": "Γ", "band_gap_with_spin_orbit_eV": null, "sizes_of_the_largest_moments_within_atomic_spheres_μB": {"Np": 0.8}}, "structure": {"cell": {"a": 5.555, "b": 6.667, "c": 11.026, "alpha": 103.17, "beta": 93.53, "gamma": 111.08}, "sites": [["Ca", "2i", 0.1694, 0.247, 0.4354], ["Np", "2i", 0.3325, 0.734, 0.8316], ["Se", "2i", 0.1856, 0.1853, 0.8741], ["Se", "2i", 0.2389, 0.706, 0.3514], ["O", "2i", 0.0558, 0.6448, 0.9056], ["O", "2i", 0.0567, 0.5197, 0.6501], ["O", "2i", 0.1765, 0.9023, 0.4544], ["O", "2i", 0.1742, 0.9795, 0.7468], ["O", "2i", 0.3911, 0.4176, 0.8394], ["O", "2i", 0.3935, 0.1816, 0.249], ["O", "2i", 0.3909, 0.1286, 0.9715], ["O", "2i", 0.4291, 0.6252, 0.436]], "relaxed_in": "r²SCAN", "starting_structure": "a guess, made by putting other elements into another crystal's structure, and relaxing or resizing it with learned potentials"}, "ground_state": {"method": "r²SCAN", "program": "dft", "energy_above_hull_meV_per_atom": 0, "band_gap_eV": 1.31, "band_gap_with_spin_orbit_eV": 0.99, "magnetic_order": "antiferromagnetic", "kind_of_order_is_decided_in_this_method": false}, "notes_on_the_results": {"notes": ["HSE06 with spin–orbit coupling isn't set up here for magnets. The change that the coupling makes in r²SCAN would leave a gap of 2.78 eV, but what it does to this partly filled shell there needn't hold in HSE06.", "The remaining notes are on the crystal's structure and ground state.", "The magnetic order is undecided, since the lowest states are too close to rank with confidence.", "The gap depends on the order: in r²SCAN and on the same k-points, another state, with a net moment of 1.0 μB per formula unit, has a gap that is 0.11 eV narrower."]}, "run_times": {"this_property": ["HSE06 single point with band energies, 2 runs (24 atoms, 24 k-points, bands at 5 k-points, spin-polarised): 13 to 18 min each on 16 vCPUs (Intel Xeon).", "PBEsol+U single point, 2 runs (24 atoms, 12 k-points, spin-polarised): 33 to 47 s each on 4 vCPUs (Intel Xeon).", "PBEsol+U search for the lowest filling of the orbitals (24 atoms, 12 k-points, spin-polarised, light settings): 1.9 min on 4 vCPUs (Intel Xeon).", "Together these used 8.5 vCPU-hours."]}}